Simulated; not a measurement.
{"series": "Si on the Hf site of amorphous HfO₂ in a stack of amorphous HfO₂ on amorphous InGa₃Zn₂O₈, by its depth at interface 1, amorphous InGa₃Zn₂O₈ under amorphous HfO₂", "what_changes": "its depth, and with it the local bonds and strain, and the potential of any built-in field, which in a glass is an accident of this small cell", "about": "These values are gathered from the members' own records, and the series may have further members that aren't given here. A pair of members is compared in the methods that have both. The methods disagree on it if two put it in opposite orders, each by more than any stated margin, and it's otherwise too close to tell if one is within that margin. Signs are counted likewise. A percentage is null where the mean size is within the margin. Agreement between methods doesn't show that they're right.", "quantities": [{"quantity": "the level +2/+1, in eV over the valence edge of amorphous InGa₃Zn₂O₈", "methods_and_checks": ["Plane-wave PAW DFT, with waves that fade out about a cutoff of 510 eV and end at 561, the one k-point (¼, ¼, ¼) and 0.01 eV of Gaussian smearing. The meta-GGA r²SCAN and the screened hybrid HSE06 each relaxed all the atoms, at a fixed lattice. Each cell is a periodic stack of 200 to 350 atoms or so, and a charge's images are corrected for in a model of layered dielectrics. Each charge has the lowest form that a search found near that site with the charge kept at the defect. Where a level lies outside the stack's gap, one of its charges is only metastable, and may lie several eV over a form that gives its carrier to the bands. A layer's band edges are calculated apart, in the same functional on a k-mesh, and lined up by the potential at its inner atoms. They are the bulk material's, and lack a thin layer's confinement, though a monolayer's are those of the lone sheet. A crystal's have r²SCAN's shift from spin–orbit coupling, which nothing else has, and a glass's lie in the tails of its bands. Against 10 measured levels of dangling bonds at Si and SiC under SiO₂, HSE06 was 0.58 eV off on average (28% of the gap). That failed our check, as it did no better between like cases than predicting no change. On Si its +1/0 levels were on average 0.31 eV too low (28%), and its 0/−1 levels 0.13 eV too high (12%). On SiC those of a C adatom over a second-layer C, which may not be the measured centre, were 2.01 eV too high (62%). Against 46 measured levels of main-group defects in bulk crystals, placed in the middle of such stacks' channels, HSE06 gave a value for 43, and was 0.13 eV off on average (7% of the gap). That missed our marks, but beat predicting no change between like cases. Against 24 measured levels of transition metals placed likewise, HSE06 was 0.18 eV off on average (13% of the gap). That passed our check. Against 9 measured levels in insulators, which are less surely assigned, HSE06 gave a value for 7, and was 0.54 eV off on average (8% of the insulator's calculated gap), mostly too low. That missed our marks, but beat predicting no change between like cases. Against 36 measured valence offsets at insulators, HSE06 was 0.73 eV off on average (36% of their size), mostly too low. That missed our marks, but beat predicting no change between like cases. HSE06's isotropic hyperfine couplings were a median of 22% from 9 measured ones. That missed our marks, but beat predicting no change between like cases."], "members": [{"member": "0.3 Å into the amorphous HfO₂ from interface 1, amorphous InGa₃Zn₂O₈ under amorphous HfO₂ (at Hf161, which was bonded to six O)", "note": "In HSE06 these two charges are never the lowest together. In HSE06 these atoms have left their sites in the clean stack, by up to 2.6 Å: in charge +2, Zn51, Zn60, O114, Hf170, O213 and O242; in charge +1 and 0, Zn51, O114, Hf170, O213 and O242. The energies and levels of such a charge include that rearrangement. In charge +2 the atoms ended in different forms in HSE06 and r²SCAN, so part of their difference is one of structure. In HSE06's charge +2, +1 and 0 the stack has rebonded well beyond the defect, and an atom over 5 Å away has moved by over 1 Å. Its energy and levels include that rearrangement. In HSE06's charge +2 the stack's own anions have bonded to each other (O213–O259), which takes two holes. A level that makes such a bond may be the stack's own, and the search reaches it beside only some defects. In HSE06's charge +2, +1 and 0 the atoms that have moved or rebonded reach nearly or right across the cell, so that form may need its own periodic images. ", "HSE06": 2.3, "HISS": 3.12, "TASK": 0.92, "r²SCAN": 0.97}, {"member": "2.3 Å into the amorphous HfO₂ from interface 1, amorphous InGa₃Zn₂O₈ under amorphous HfO₂ (at Hf178, which was bonded to six O)", "note": "In HSE06 these two charges are never the lowest together. In HSE06 these atoms have left their sites in the clean stack, by up to 2.0 Å: in charge 0, Zn51. The energies and levels of such a charge include that rearrangement. In HSE06's charge +1 the stack has rebonded well beyond the defect, and an atom over 5 Å away has moved by over 1 Å. Its energy and levels include that rearrangement. In HSE06's charge +2 the stack's own anions have bonded to each other (O88–O202), which takes two holes. A level that makes such a bond may be the stack's own, and the search reaches it beside only some defects. In HSE06's charge +2, +1 and 0 the atoms that have moved or rebonded reach nearly or right across the cell, so that form may need its own periodic images. ", "HSE06": 2.32, "HISS": 2.69, "TASK": 1.2, "r²SCAN": 1.28}, {"member": "5.5 Å into the amorphous HfO₂ from interface 1, amorphous InGa₃Zn₂O₈ under amorphous HfO₂ (at Hf180, which was bonded to seven O)", "note": "In HSE06's charge +2 the stack's own anions have bonded to each other (O246–O254), which takes two holes. A level that makes such a bond may be the stack's own, and the search reaches it beside only some defects. In HSE06's charge +1 the atoms that have moved or rebonded reach nearly or right across the cell, so that form may need its own periodic images. ", "HSE06": 1.36, "HISS": 1.82, "TASK": 0.32}], "agreement": {"margin": 0.05, "HISS against HSE06": {"on_each_member's_sign": {"agree": 3, "disagree": 0}, "on_each_pair's_order": {"agree": 2, "disagree": 0, "too_close_to_tell": 1}, "mean_difference": 0.55, "mean_absolute_difference_as_percent_of_the_mean_size": 27.6, "mean_absolute_difference_in_changes_between_members_as_percent_of_their_mean_size": 46.9}, "TASK against HSE06": {"on_each_member's_sign": {"agree": 3, "disagree": 0}, "on_each_pair's_order": {"agree": 2, "disagree": 0, "too_close_to_tell": 1}, "mean_difference": -1.18, "mean_absolute_difference_as_percent_of_the_mean_size": 59.2, "mean_absolute_difference_in_changes_between_members_as_percent_of_their_mean_size": 35.4}, "r²SCAN against HSE06": {"on_each_member's_sign": {"agree": 2, "disagree": 0}, "on_each_pair's_order": {"agree": 0, "disagree": 0, "too_close_to_tell": 1}, "mean_difference": -1.18, "mean_absolute_difference_as_percent_of_the_mean_size": 51.3, "mean_absolute_difference_in_changes_between_members_as_percent_of_their_mean_size": null}}}, {"quantity": "the level +2/0, in eV over the valence edge of amorphous InGa₃Zn₂O₈", "methods_and_checks": ["Plane-wave PAW DFT, with waves that fade out about a cutoff of 510 eV and end at 561, the one k-point (¼, ¼, ¼) and 0.01 eV of Gaussian smearing. The meta-GGA r²SCAN and the screened hybrid HSE06 each relaxed all the atoms, at a fixed lattice. Each cell is a periodic stack of 200 to 350 atoms or so, and a charge's images are corrected for in a model of layered dielectrics. Each charge has the lowest form that a search found near that site with the charge kept at the defect. Where a level lies outside the stack's gap, one of its charges is only metastable, and may lie several eV over a form that gives its carrier to the bands. A layer's band edges are calculated apart, in the same functional on a k-mesh, and lined up by the potential at its inner atoms. They are the bulk material's, and lack a thin layer's confinement, though a monolayer's are those of the lone sheet. A crystal's have r²SCAN's shift from spin–orbit coupling, which nothing else has, and a glass's lie in the tails of its bands. Against 10 measured levels of dangling bonds at Si and SiC under SiO₂, HSE06 was 0.58 eV off on average (28% of the gap). That failed our check, as it did no better between like cases than predicting no change. On Si its +1/0 levels were on average 0.31 eV too low (28%), and its 0/−1 levels 0.13 eV too high (12%). On SiC those of a C adatom over a second-layer C, which may not be the measured centre, were 2.01 eV too high (62%). Against 46 measured levels of main-group defects in bulk crystals, placed in the middle of such stacks' channels, HSE06 gave a value for 43, and was 0.13 eV off on average (7% of the gap). That missed our marks, but beat predicting no change between like cases. Against 24 measured levels of transition metals placed likewise, HSE06 was 0.18 eV off on average (13% of the gap). That passed our check. Against 9 measured levels in insulators, which are less surely assigned, HSE06 gave a value for 7, and was 0.54 eV off on average (8% of the insulator's calculated gap), mostly too low. That missed our marks, but beat predicting no change between like cases. Against 36 measured valence offsets at insulators, HSE06 was 0.73 eV off on average (36% of their size), mostly too low. That missed our marks, but beat predicting no change between like cases. HSE06's isotropic hyperfine couplings were a median of 22% from 9 measured ones. That missed our marks, but beat predicting no change between like cases."], "members": [{"member": "0.3 Å into the amorphous HfO₂ from interface 1, amorphous InGa₃Zn₂O₈ under amorphous HfO₂ (at Hf161, which was bonded to six O)", "note": "In HSE06 these atoms have left their sites in the clean stack, by up to 2.6 Å: in charge +2, Zn51, Zn60, O114, Hf170, O213 and O242; in charge +1 and 0, Zn51, O114, Hf170, O213 and O242. The energies and levels of such a charge include that rearrangement. In charge +2 the atoms ended in different forms in HSE06 and r²SCAN, so part of their difference is one of structure. In HSE06's charge +2, +1 and 0 the stack has rebonded well beyond the defect, and an atom over 5 Å away has moved by over 1 Å. Its energy and levels include that rearrangement. In HSE06's charge +2 the stack's own anions have bonded to each other (O213–O259), which takes two holes. A level that makes such a bond may be the stack's own, and the search reaches it beside only some defects. In HSE06's charge +2, +1 and 0 the atoms that have moved or rebonded reach nearly or right across the cell, so that form may need its own periodic images. ", "HSE06": 1.66, "HISS": 2.2, "TASK": 0.62, "r²SCAN": 0.68}, {"member": "2.3 Å into the amorphous HfO₂ from interface 1, amorphous InGa₃Zn₂O₈ under amorphous HfO₂ (at Hf178, which was bonded to six O)", "note": "In HSE06 these atoms have left their sites in the clean stack, by up to 2.0 Å: in charge 0, Zn51. The energies and levels of such a charge include that rearrangement. In HSE06's charge +1 the stack has rebonded well beyond the defect, and an atom over 5 Å away has moved by over 1 Å. Its energy and levels include that rearrangement. In HSE06's charge +2 the stack's own anions have bonded to each other (O88–O202), which takes two holes. A level that makes such a bond may be the stack's own, and the search reaches it beside only some defects. In HSE06's charge +2, +1 and 0 the atoms that have moved or rebonded reach nearly or right across the cell, so that form may need its own periodic images. ", "HSE06": 1.46, "HISS": 1.95, "TASK": 0.43, "r²SCAN": 0.53}], "agreement": {"margin": 0.05, "HISS against HSE06": {"on_each_member's_sign": {"agree": 2, "disagree": 0}, "on_each_pair's_order": {"agree": 1, "disagree": 0}, "mean_difference": 0.515, "mean_absolute_difference_as_percent_of_the_mean_size": 33.0, "mean_absolute_difference_in_changes_between_members_as_percent_of_their_mean_size": 25.0}, "TASK against HSE06": {"on_each_member's_sign": {"agree": 2, "disagree": 0}, "on_each_pair's_order": {"agree": 1, "disagree": 0}, "mean_difference": -1.04, "mean_absolute_difference_as_percent_of_the_mean_size": 66.3, "mean_absolute_difference_in_changes_between_members_as_percent_of_their_mean_size": 5.0}, "r²SCAN against HSE06": {"on_each_member's_sign": {"agree": 2, "disagree": 0}, "on_each_pair's_order": {"agree": 1, "disagree": 0}, "mean_difference": -0.955, "mean_absolute_difference_as_percent_of_the_mean_size": 61.2, "mean_absolute_difference_in_changes_between_members_as_percent_of_their_mean_size": 25.0}}}, {"quantity": "the level +1/0, in eV over the valence edge of amorphous InGa₃Zn₂O₈", "methods_and_checks": ["Plane-wave PAW DFT, with waves that fade out about a cutoff of 510 eV and end at 561, the one k-point (¼, ¼, ¼) and 0.01 eV of Gaussian smearing. The meta-GGA r²SCAN and the screened hybrid HSE06 each relaxed all the atoms, at a fixed lattice. Each cell is a periodic stack of 200 to 350 atoms or so, and a charge's images are corrected for in a model of layered dielectrics. Each charge has the lowest form that a search found near that site with the charge kept at the defect. Where a level lies outside the stack's gap, one of its charges is only metastable, and may lie several eV over a form that gives its carrier to the bands. A layer's band edges are calculated apart, in the same functional on a k-mesh, and lined up by the potential at its inner atoms. They are the bulk material's, and lack a thin layer's confinement, though a monolayer's are those of the lone sheet. A crystal's have r²SCAN's shift from spin–orbit coupling, which nothing else has, and a glass's lie in the tails of its bands. Against 10 measured levels of dangling bonds at Si and SiC under SiO₂, HSE06 was 0.58 eV off on average (28% of the gap). That failed our check, as it did no better between like cases than predicting no change. On Si its +1/0 levels were on average 0.31 eV too low (28%), and its 0/−1 levels 0.13 eV too high (12%). On SiC those of a C adatom over a second-layer C, which may not be the measured centre, were 2.01 eV too high (62%). Against 46 measured levels of main-group defects in bulk crystals, placed in the middle of such stacks' channels, HSE06 gave a value for 43, and was 0.13 eV off on average (7% of the gap). That missed our marks, but beat predicting no change between like cases. Against 24 measured levels of transition metals placed likewise, HSE06 was 0.18 eV off on average (13% of the gap). That passed our check. Against 9 measured levels in insulators, which are less surely assigned, HSE06 gave a value for 7, and was 0.54 eV off on average (8% of the insulator's calculated gap), mostly too low. That missed our marks, but beat predicting no change between like cases. Against 36 measured valence offsets at insulators, HSE06 was 0.73 eV off on average (36% of their size), mostly too low. That missed our marks, but beat predicting no change between like cases. HSE06's isotropic hyperfine couplings were a median of 22% from 9 measured ones. That missed our marks, but beat predicting no change between like cases."], "members": [{"member": "0.3 Å into the amorphous HfO₂ from interface 1, amorphous InGa₃Zn₂O₈ under amorphous HfO₂ (at Hf161, which was bonded to six O)", "note": "In HSE06 these two charges are never the lowest together. In HSE06 these atoms have left their sites in the clean stack, by up to 2.6 Å: in charge +2, Zn51, Zn60, O114, Hf170, O213 and O242; in charge +1 and 0, Zn51, O114, Hf170, O213 and O242. The energies and levels of such a charge include that rearrangement. In charge +2 the atoms ended in different forms in HSE06 and r²SCAN, so part of their difference is one of structure. In HSE06's charge +2, +1 and 0 the stack has rebonded well beyond the defect, and an atom over 5 Å away has moved by over 1 Å. Its energy and levels include that rearrangement. In HSE06's charge +2 the stack's own anions have bonded to each other (O213–O259), which takes two holes. A level that makes such a bond may be the stack's own, and the search reaches it beside only some defects. In HSE06's charge +2, +1 and 0 the atoms that have moved or rebonded reach nearly or right across the cell, so that form may need its own periodic images. ", "HSE06": 1.03, "HISS": 1.29, "TASK": 0.31, "r²SCAN": 0.39}, {"member": "2.3 Å into the amorphous HfO₂ from interface 1, amorphous InGa₃Zn₂O₈ under amorphous HfO₂ (at Hf178, which was bonded to six O)", "note": "In HSE06 these two charges are never the lowest together. In HSE06 these atoms have left their sites in the clean stack, by up to 2.0 Å: in charge 0, Zn51. The energies and levels of such a charge include that rearrangement. In HSE06's charge +1 the stack has rebonded well beyond the defect, and an atom over 5 Å away has moved by over 1 Å. Its energy and levels include that rearrangement. In HSE06's charge +2 the stack's own anions have bonded to each other (O88–O202), which takes two holes. A level that makes such a bond may be the stack's own, and the search reaches it beside only some defects. In HSE06's charge +2, +1 and 0 the atoms that have moved or rebonded reach nearly or right across the cell, so that form may need its own periodic images. ", "HSE06": 0.61, "HISS": 1.21, "TASK": -0.33, "r²SCAN": -0.22}, {"member": "5.5 Å into the amorphous HfO₂ from interface 1, amorphous InGa₃Zn₂O₈ under amorphous HfO₂ (at Hf180, which was bonded to seven O)", "note": "In HSE06's charge +2 the stack's own anions have bonded to each other (O246–O254), which takes two holes. A level that makes such a bond may be the stack's own, and the search reaches it beside only some defects. In HSE06's charge +1 the atoms that have moved or rebonded reach nearly or right across the cell, so that form may need its own periodic images. ", "HSE06": 1.39, "HISS": 1.92, "TASK": 0.52, "r²SCAN": 0.61}], "agreement": {"margin": 0.05, "HISS against HSE06": {"on_each_member's_sign": {"agree": 3, "disagree": 0}, "on_each_pair's_order": {"agree": 3, "disagree": 0}, "mean_difference": 0.463, "mean_absolute_difference_as_percent_of_the_mean_size": 45.9, "mean_absolute_difference_in_changes_between_members_as_percent_of_their_mean_size": 43.6}, "TASK against HSE06": {"on_each_member's_sign": {"agree": 2, "disagree": 1}, "on_each_pair's_order": {"agree": 3, "disagree": 0}, "mean_difference": -0.843, "mean_absolute_difference_as_percent_of_the_mean_size": 83.5, "mean_absolute_difference_in_changes_between_members_as_percent_of_their_mean_size": 28.2}, "r²SCAN against HSE06": {"on_each_member's_sign": {"agree": 2, "disagree": 1}, "on_each_pair's_order": {"agree": 3, "disagree": 0}, "mean_difference": -0.75, "mean_absolute_difference_as_percent_of_the_mean_size": 74.3, "mean_absolute_difference_in_changes_between_members_as_percent_of_their_mean_size": 24.4}}}, {"quantity": "the formation energy of charge +2, in eV, with atoms exchanged with their elements and the Fermi level at the valence edge of amorphous InGa₃Zn₂O₈"}, {"quantity": "the formation energy of charge +1, in eV, with atoms exchanged with their elements and the Fermi level at the valence edge of amorphous InGa₃Zn₂O₈"}, {"quantity": "the formation energy of charge 0, in eV, with atoms exchanged with their elements"}]}